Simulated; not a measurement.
{"formula": "CsCdPuTe3", "space_group": "Cmcm", "property": "relaxed structure and formation energy", "method": {"name": "r²SCAN+rVV10", "program": "dft", "known_error": "On compounds of Pa to Cm in our tests, with or without rVV10, it missed over 50 measured formation enthalpies by 0.07 to 0.08 eV per atom and 147 volumes by 2.2% on average."}, "notes": ["A learned potential took the relaxation's first steps, and DFT finished it. No distortion of lower symmetry was looked for, except any that an order of spins or orbitals brings, so the crystal may be unstable against one.", "The values with spin–orbit coupling rest on a further run, with no atom moved and the spins started along c. All the others leave it out. With Pa to Cm we haven't tested the coupling's effect on the formation energy against measurement, and it can differ much between functionals and between programs.", "The hull is built from a list of measured and predicted phases of these elements, in the same method. Most of those were relaxed by a learned potential and then loosely by DFT, which in a few left the potential's cell as it was.", "In our tests the cohesive energies of Th to Cm missed by up to 1 eV per atom.", "The density takes Pu's mass number as 244.", "A label such as Te1 counts that element's sites, in the structure's order.", "The formation energy is relative to bcc Cs, hcp Cd, distorted δ-Pu (not its usual form, antiferromagnetic in r²SCAN+rVV10, unlike the real metal) and trigonal Te.", "Our list of phases has no other structure of this formula, so none was compared.", "A partly filled 5f shell has several states in r²SCAN, and a calculation can end in one that is up to 0.1 eV per atom above the lowest, with another gap and another ranking of the magnetic orders.", "The moments on plutonium are the spins alone, without the orbital moment, which opposes the spin and is usually as large or larger. The real moments on plutonium, and their order, may be quite different, or they may vanish. With five 5f electrons plutonium's real moment is about 1 μB at most, and with six it is zero, so a larger spin here doesn't mean a larger real moment.", "Plutonium has no stable isotope, so this crystal is radioactive.", "r²SCAN+rVV10 can choose the wrong magnetic order, or give one to a crystal that really has none."], "caution": "Some of these results are doubtful; see the notes after them.", "structure": {"cell": {"a": 4.57, "b": 16.676, "c": 11.934}, "sites": [["Cs", "4c", 0, 0.2523, 0.25], ["Cd", "4c", 0, 0.5405, 0.25], ["Pu", "4a", 0, 0, 0], ["Te", "4c", 0, 0.9349, 0.25], ["Te", "8f", 0, 0.3734, 0.549]], "relaxed_in": "r²SCAN+rVV10", "before_relaxation": {"source": "a calculated one from the Open Quantum Materials Database", "space_group": "Cmcm", "cell": {"a": 4.621, "b": 17.089, "c": 11.938}, "sites": [["Cs", "4c", 0, 0.2524, 0.25], ["Cd", "4c", 0, 0.5386, 0.25], ["Pu", "4a", 0, 0, 0], ["Te", "4c", 0, 0.9352, 0.25], ["Te", "8f", 0, 0.3771, 0.5466]]}}, "values": {"formation_energy_eV_per_atom": -1.189, "energy_above_hull_meV_per_atom": 0, "cohesive_energy_eV_per_atom": 3.41, "band_gap_eV": 0.48, "gap_is_direct": false, "least_direct_gap_eV": 0.76, "density_g_per_cm3": 6.37, "volume_Å3_per_atom": 37.89, "magnetic_order": "ferromagnetic", "kind_of_order_is_decided_in_this_method": false, "net_moment_μB_per_formula_unit": 5.0, "formation_energy_with_spin_orbit_eV_per_atom": -1.167, "band_gap_with_spin_orbit_eV": 0.44, "dimensions_of_bonding": 3, "is_polar": false, "nearest_neighbours_Å": {"Cd–Te": 2.8, "Pu–Te": 3.17, "Cs–Te": 3.81}, "neighbours": {"Cs": "8 Te (2 at 3.81, 4 at 3.92 and 2 at 4.10 Å)", "Cd": "4 Te (2 at 2.80 and 2 at 2.88 Å) [CdTe₄ tetrahedron, angles 105 to 118°]", "Pu": "6 Te at 3.17 Å [PuTe₆ octahedron, angles 87 to 93°]", "Te1": "2 Cd at 2.88 Å (105° apart), 2 Pu at 3.17 Å and 2 Cs at 3.81 Å", "Te2": "1 Cd at 2.80 Å, 2 Pu at 3.17 Å and 3 Cs (2 at 3.92 and 1 at 4.10 Å)"}, "shortest_distances_of_other_pairs_Å": {"Cd–Pu": 3.82}, "lowest_mixture_of_other_formulas": [{"formula": "Cs2Cd3Te4", "space_group": "Ibam", "share_of_atoms": 0.5, "formation_energy_eV_per_atom": -0.872, "structure_is_from": "the Materials Project"}, {"formula": "Pu2Te3", "space_group": "Pnma", "share_of_atoms": 0.278, "formation_energy_eV_per_atom": -1.416, "structure_is_by_analogy": true}, {"formula": "CsPuTe2", "space_group": "P6_3/mmc", "share_of_atoms": 0.222, "formation_energy_eV_per_atom": -1.468, "structure_is_from": "Alexandria"}], "energy_above_that_mixture_meV_per_atom": -34}, "notes_on_the_results": {"notes": ["Another state ties with parallel spins, which are shown by convention.", "Through its 4 Te, Cd shares edges with 4 Pu, and corners with 2 Cd (Cd–Te–Cd 105°). Through its 6 Te, Pu shares edges with 4 Cd and 2 Pu, and corners with 2 Pu (Pu–Te–Pu 140°). That count leaves out Cs.", "The relaxed crystal is itself among the listed phases, one from OQMD.", "The magnetic order is undecided, since the lowest states are too close to rank with confidence.", "The gap depends on the order: in r²SCAN+rVV10 and on the same k-points, another state, with opposed spins and no net moment, has a gap that is 0.07 eV wider.", "The band gap is indirect, from Γ to the zone-boundary point k = (0.5, 0.5, 0). Both edges of the gap belong to the majority spin. The least direct gap within one spin lies at the zone-boundary point k = (0.5, 0.5, 0). Here k is in the reciprocal axes of the conventional cell.", "Spin–orbit coupling changes the gap by at most a third, and on average narrows the direct gaps by under a third of the least one, so the bands are taken not to be inverted by it.", "In r²SCAN+rVV10, a gap as narrow as this crystal's is often half the real one, or less."]}, "run_times": {"relaxation_and_ground_state": ["The learned potential PET-OMat, first guess at the structure, which DFT may not use (12 atoms): 11 s on 4 vCPUs (AMD EPYC).", "r²SCAN+rVV10 single point, 3 runs (12 atoms, spin-polarised): from 1.7 min (48 k-points, light settings) to 2.6 min (24 k-points) on 4 vCPUs (Intel Xeon), summing to 7.0 min.", "r²SCAN+rVV10 single point, 11 runs (spin-polarised): from 20 s (12 atoms, 48 k-points, light settings) to 8.0 min (48 atoms, 36 k-points, light settings) on 16 vCPUs, summing to 22 min.", "r²SCAN+rVV10 relaxation, 3 runs (spin-polarised): from 3.2 min (12 atoms, 96 k-points, 2 steps) to 7.8 min (12 atoms, 40 k-points, 10 steps) on 16 vCPUs (Intel Xeon), summing to 17 min.", "r²SCAN+rVV10 single point with band energies, 3 runs (12 atoms, spin-polarised): from 67 s (96 k-points, bands at 26 k-points) to 2.6 min (96 k-points, bands at 82 k-points) on 16 vCPUs, summing to 5.0 min.", "r²SCAN+rVV10+SOC single point with band energies, 2 runs (12 atoms, 48 k-points): 6.2 min (bands at 13 k-points) and 29 min (with a search for the band edges over many further k-points) on 16 vCPUs (Intel Xeon).", "Together these used 21 vCPU-hours."]}}